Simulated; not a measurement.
{"formula": "BaTe", "space_group": "Fm-3m", "property": "point defect", "of": {"defect": "Sr on Ba's site"}, "method": {"name": "HSE06 supercell at one k-point, with the atoms held where r²SCAN+rVV10 left them after a search in PBEsol, and corrected for its size", "program": "VASP 6.6.1, with our DFT code for the band gap and the permittivities, and pydefect 0.10.1 for the correction", "known_error": "This sort of defect wasn't checked systematically, but donors' levels deeper than 0.1 eV were 0.3 eV from measured ones on average, and anion vacancies' 0.5 eV."}, "notes": ["Charges from +2 to −2 were calculated, in a supercell of 54 atoms whose images lie 14.9 Å apart. There, at one mean-value k-point, away from Γ, VASP relaxed 16 defect structures with PBEsol, and then, with r²SCAN+rVV10, the best at each charge that the defect held. A relaxation stops, often at its first step in the second functional, once it is predicted to gain under 4 meV more in the first or 8 meV in the second, and that gain is counted. One that runs out of steps may have up to 50 meV left. The size correction (after Kumagai and Oba) uses a static permittivity of 11.1.", "An electron that might trap itself beside it wasn't sought. Only the nearest neighbours are listed, so longer bonds may be left out.", "The remaining notes are on the crystal's structure and ground state.", "The gap in r²SCAN+rVV10 is typically 20 to 30% too narrow, by our tests.", "With spin–orbit coupling a gap in r²SCAN+rVV10 is usually too narrow, so it needn't be nearer the real one than the gap without."], "structure": {"cell": {"a": 7.016}, "sites": [["Ba", "4a", 0, 0, 0], ["Te", "4b", 0.5, 0.5, 0.5]], "relaxed_in": "r²SCAN+rVV10", "starting_structure": "a measured one from the Crystallography Open Database"}, "values": {"host_band_gap_eV": 2.3, "stable_charges": [0], "transition_levels": []}, "ground_state": {"method": "r²SCAN+rVV10", "program": "our DFT code", "energy_above_hull_meV_per_atom": 0, "magnetic_order": "none"}, "notes_on_the_results": {"notes": ["VASP then ran HSE06 on one of the defect's structures and on the perfect cell, with the atoms held. Those are the states that were stable in r²SCAN or might become so, and the hybrid hasn't tested any other charge. The valence-band top is the perfect cell's highest level, moved by r²SCAN's step from its k-point to the true top, and the gap of 2.3 eV is HSE06's by our DFT code. These values leave out spin–orbit coupling, which narrows the ground state's gap by 0.26 eV.", "The defect is neutral at every Fermi level, with no level found in the gap. No positive state was found to be stable in the gap. No negative state was found to be stable in the gap.", "Counting from the valence-band top, the study from r²SCAN+rVV10's energies, in the same gap, has no level in the gap.", "At a charge of 0, it has 6 Te at 3.43 Å, where Ba had 6 Te at 3.51 Å."]}, "run_times": {"this_property": ["Our DFT code, r²SCAN single point, 2 runs (2 atoms): 5 s (5×5×5 k-mesh) and 5 s (432 k-points) on 4 vCPUs (AMD EPYC).", "Our DFT code, r²SCAN single point with band energies, 4 runs (2 atoms): from 3 s (5×5×5 k-mesh, bands at 12 k-points) to 5 s (6×6×6 k-mesh, bands at 4 k-points) on 4 vCPUs, summing to 16 s.", "Our DFT code, HSE06 single point with band energies (2 atoms, 5×5×5 k-mesh, bands at 1 k-point): 9 s on 16 vCPUs (AMD EPYC).", "Our DFT code, r²SCAN DFPT Γ-point phonons, permittivity and Born charges with their ground state (2 atoms, 6×6×6 k-mesh, further k-points of its own for the field's response): 11 s on 4 vCPUs (Intel Xeon 6975P-C).", "pydefect, finite-size charge corrections, 14 runs: 2 to 4 s each on 4 vCPUs (Intel Xeon), summing to 44 s.", "Its runs, timed or not, include those on the perfect crystal, and the semilocal search for the defect's structures."]}}